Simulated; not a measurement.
{"formula": "MgNi3C", "space_group": "Pm-3m", "property": "plasma frequency and Fermi velocity", "method": {"name": "r²SCAN", "program": "The DFT code and BoltzTraP2 26.3.1", "known_error": "In our tests on 28 metals, its plasma frequencies missed the measured ones by 13% in the median and were mostly too high, most of all in the magnets Fe and FeSn, at 1.7 and 2.6 times the measured."}, "notes": ["BoltzTraP2 interpolated the bands from 140 irreducible k-points. The sums over the Fermi surface are at 300 K, without spin–orbit coupling. The plasma frequency is Drude's, unscreened. All electrons are taken to have one mean free path λ, which isn't calculated. Correlations that make electrons heavier are left out.", "These are the figures of the magnetic order that is given, and can change much with that order."], "caution": "The crystal's structure or ground state is in some doubt; see the notes after the results.", "structure": {"cell": {"a": 3.784}, "sites": [["Mg", "1a", 0, 0, 0], ["Ni", "3c", 0, 0.5, 0.5], ["C", "1b", 0.5, 0.5, 0.5]], "relaxed_in": "r²SCAN", "starting_structure": "a calculated one from the Materials Project"}, "values": {"plasma_frequency_eV": 3.51, "rms_fermi_velocity_1e5_m_per_s": 2.08, "resistivity_times_mean_free_path_1e-16_ohm_m2": 12.0, "spin_polarisation_of_current_percent": 12}, "measured": ["Measured: plasma energy 2.11 eV (polycrystal, 300 K, Drude-Lorentz fit to infrared conductivity)."], "ground_state": {"method": "r²SCAN", "program": "dft", "energy_above_hull_meV_per_atom": 53, "magnetic_order": "ferromagnetic", "kind_of_order_is_decided_in_this_method": false}, "notes_on_the_results": {"notes": ["The mean plasma frequency is 2.62 eV for the majority spin and 2.33 eV for the minority spin, which add in squares. In these sums the two spins have 0.16 and 1.02 states per eV and atom, with root-mean-square velocities of 4.21 and 1.49 × 10⁵ m/s. With one relaxation time, the current's spin polarisation is 12%, in favour of the majority spin.", "The remaining notes are on the crystal's structure and ground state.", "The magnetic order is undecided, since the lowest states are too close to rank with confidence. DFT often gives a metal weak moments that the real one lacks, so this one's may not be real."]}, "run_times": {"this_property": ["r²SCAN single point with band energies, 3 runs (5 atoms, 1,458 k-points, spin-polarised): from 16 s (bands at 320 k-points) to 41 s (bands at 140 k-points) on 4 vCPUs, summing to 86 s.", "BoltzTraP2, band interpolation and Boltzmann transport, 2 runs (5 atoms, 4 bands): 8 s (60 irreducible k-points) and 8 s (140 irreducible k-points) on 4 vCPUs (Intel Xeon).", "Together these used 6.8 vCPU-minutes."]}}